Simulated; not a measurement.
{"formula": "SrSn3Se4", "space_group": "Pm", "property": "piezoelectric response", "method": {"name": "r²SCAN+rVV10, from the Berry phases and stresses of strained cells, the Born charges and the vibrations at Γ, at 0 K, with the response to a field in r²SCAN", "program": "dft", "known_error": "In our tests of r²SCAN on three crystals like wurtzite, d₃₃ was 2 to 20% from the measured one, and a soft crystal's coefficients, or those whose electrons' and atoms' parts largely cancel, can be much further off."}, "notes": ["The coefficients are the independent ones of one domain, in Voigt's notation, with x along a and y in the plane of a and b. e is for a held strain, and d for a free crystal. Both change sign in the inverted crystal.", "The values leave out spin–orbit coupling."], "caution": "The crystal's structure or ground state is in some doubt; see the notes after the results.", "values": {"largest_longitudinal_e_C_per_m2": 1.09, "largest_longitudinal_d_pC_per_N": 40.7, "largest_shear_d_pC_per_N": 50.3, "size_of_hydrostatic_d_pC_per_N": 23.0, "largest_longitudinal_g_mV_m_per_N": 94.0, "largest_thickness_coupling_k2_percent": null, "largest_shear_thickness_coupling_k2_percent": 8.1, "largest_clamped_film_e31f_C_per_m2": 0.85, "largest_harvesting_figure_GPa": 1.8, "e_C_per_m2": {"e11": -0.29, "e12": 0.12, "e13": 0.17, "e15": -0.36, "e24": -0.49, "e26": -0.13, "e31": -0.36, "e32": -0.34, "e33": -0.77, "e35": 0.43}, "d_pC_per_N": {"d11": -6.5, "d12": 3.3, "d13": 6.6, "d15": -31.2, "d24": -34.4, "d26": -2.9, "d31": -10.4, "d32": 4.0, "d33": -16.3, "d35": 49.7}, "elastic_constants_GPa": {"C11": 52.8, "C12": 37.2, "C13": 11.5, "C22": 75.6, "C23": 12.6, "C33": 65.8, "C44": 14.2, "C55": 12.2, "C66": 43.0, "C15": 4.6, "C25": -1.0, "C35": 7.5, "C46": 0.1}}, "structure": {"cell": {"a": 4.446, "b": 4.222, "c": 11.818, "beta": 91.96}, "sites": [["Sr", "1a", 0, 0, 0], ["Sn", "1a", 0.2247, 0, 0.5064], ["Sn", "1b", 0.5238, 0.5, 0.7308], ["Sn", "1b", 0.7349, 0.5, 0.2398], ["Se", "1a", 0.3324, 0, 0.2499], ["Se", "1a", 0.9318, 0, 0.7358], ["Se", "1b", 0.4928, 0.5, 0.9598], ["Se", "1b", 0.8277, 0.5, 0.4642]], "relaxed_in": "r²SCAN+rVV10", "starting_structure": "a calculated one from the Open Quantum Materials Database"}, "ground_state": {"method": "r²SCAN+rVV10", "program": "dft", "energy_above_hull_meV_per_atom": 31, "magnetic_order": "none"}, "notes_on_the_results": {"notes": ["The longitudinal e is largest in size along (x, y, z) = (−0.47, 0.00, 0.88), at −1.09 C/m². Of that, −0.55 comes from the electrons with the atoms held, and −0.54 from the atoms' shifts, to which the vibration at 34 cm⁻¹ (44% Se, 35% Sn and 21% Sr, by kinetic energy) gives −0.94.", "The coupling k² of a plate's longitudinal thickness vibration is too unsure to count as a result, since a strain or a vibration is so soft that a small error in its stiffness would change it by more than a quarter. A shear thickness vibration's k² is up to 8.1%, with the normal along (x, y, z) = (−0.95, 0.00, 0.33). Its motion is along (x, y, z) = (0.08, 0.00, 1.00), with an e of 0.59 C/m² in size and a stiffness at zero field of 13.1 GPa. The static permittivity along that normal is 34.0.", "In a film that its substrate holds in the plane, the transverse coefficient e₃₁,f, which is the charge on its faces for a stretch in the plane, is up to 0.85 C/m² in size, with the film's normal along (x, y, z) = (−0.65, 0.00, 0.76). With that normal, e₃₁,f is +0.85 C/m² for a stretch along (x, y, z) = (0.76, 0.00, 0.65), against +0.26 for one across that. Of the +0.85, +0.34 comes from the electrons with the atoms held, and +0.51 from the atoms' shifts, to which the vibration at 34 cm⁻¹ (44% Se, 35% Sn and 21% Sr, by kinetic energy) gives +0.38. The harvesting figure e₃₁,f²/ε is up to 1.8 GPa, with the normal along (x, y, z) = (−0.68, 0.00, 0.74), where the film's relative permittivity is 45.8.", "In size, the largest longitudinal d is 40.7 pC/N, along (x, y, z) = (−0.58, 0.00, 0.82). The largest voltage coefficient g of a plate with electrodes on its faces, which is d over the free crystal's permittivity, both along its normal, is 94.0 mV m/N, along (x, y, z) = (−0.61, 0.00, 0.79). The largest shear coefficient of any cut is 50.3 pC/N in size, with the field along (x, y, z) = (−0.06, 0.00, 1.00), and the shear in a plane that contains the field. The hydrostatic coefficient, which is the polarisation that an equal pressure on all sides gives, is 23.0 pC/N in size.", "Those oversensitive figures came out as follows: the longitudinal k² 6.7%.", "The remaining notes are on the crystal's structure and ground state.", "At its size, the gap in r²SCAN+rVV10 is typically 20 to 40% too narrow, by our tests, and can be under half the real one."]}, "run_times": {"this_property": ["r²SCAN+rVV10 finite-difference Γ-point phonons with their ground state (8 atoms, 196 k-points): 2.2 min on 16 vCPUs (AMD EPYC).", "r²SCAN DFPT permittivity and Born charges with their ground state (8 atoms, 196 k-points, 1,050-point k-mesh for the density and further k-points of its own for the field's response): 1.7 min on 16 vCPUs (AMD EPYC).", "r²SCAN+rVV10 single point with Berry-phase polarisation, 3 runs (8 atoms, 440 k-points): 1.8 to 5.0 min each on 4 vCPUs, summing to 9.9 min.", "r²SCAN+rVV10 single point with Berry-phase polarisation, 4 runs (8 atoms, 440 k-points): 41 s to 1.8 min each on 16 vCPUs, summing to 4.8 min.", "r²SCAN+rVV10 single point with Berry-phase polarisation, 2 runs (8 atoms, 440 k-points): 12 to 13 s each on one H100 GPU.", "Together these used 3.0 vCPU-hours and 24 s of an H100."]}}